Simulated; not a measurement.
{"formula": "NdP5O14", "space_group": "Pmna", "property": "effective masses", "method": {"name": "r²SCAN without spin–orbit coupling or phonons, as the bare bands' conductivity masses, averaged over each edge's carriers at 300 K", "program": "Our DFT code and BoltzTraP2 26.3.1"}, "notes": ["A carrier's mass is the harmonic mean over directions.", "The distance to the next band is the least at one k-point, among the states within 0.1 eV of the edge.", "A density-of-states mass gives the effective density of states at 300 K, and can lie under the conductivity mass where a band isn't parabolic.", "Real 4f levels, which are left out, can lie within the gap, and then take the place of a band edge.", "Values are capped at 50 mₑ. A heavier mass is only rough, and the interpolation's noise can make it far too light.", "The remaining notes are on the crystal's structure and ground state.", "A measured crystal that otherwise matches it is reported with a distortion to a lower symmetry, which the calculated one lacks.", "Nd is calculated as trivalent, with its 4f electrons held in the core, so their moment and levels are left out. Its PAW file is pslibrary's, regenerated with an added f projector that was set by agreement with VASP.", "The gap in r²SCAN is usually too narrow, but the 4f levels that are left out, above all Pr's and Tb's, can really lie inside a wide gap, and make the real one narrower still."], "caution": "Some of these results are doubtful; see the notes after them.", "values": {"electron_mass_mₑ": 0.58, "electron_masses_by_direction_mₑ": {"along a": 0.55, "along b": 0.59, "along c": 0.6}, "electron_density_of_states_mass_mₑ": 0.57, "effective_density_of_conduction_states_at_300_K_per_cm3": 1.1e+19, "conduction_bottom_at": "Γ", "distance_to_the_next_conduction_band_eV": 0.33, "hole_mass_mₑ": 26, "hole_masses_by_direction_mₑ": {"along a": 18, "along c": 23, "along b": "over 50"}, "hole_density_of_states_mass_mₑ": 11, "effective_density_of_valence_states_at_300_K_per_cm3": 9.2e+20, "valence_top_at": "Γ", "distance_to_the_next_valence_band_eV": 0.0}, "structure": {"cell": {"a": 13.096, "b": 8.821, "c": 9.053}, "sites": [["Nd", "4h", 0, 0.223, 0.1903], ["P", "4e", 0.2042, 0, 0], ["P", "4f", 0.1743, 0.5, 0], ["P", "4h", 0, 0.1856, 0.754], ["P", "8i", 0.1642, 0.2638, 0.5504], ["O", "4h", 0, 0.0327, 0.6866], ["O", "4h", 0, 0.2097, 0.9152], ["O", "8i", 0.0938, 0.2854, 0.6886], ["O", "8i", 0.1129, 0.2736, 0.4069], ["O", "8i", 0.1197, 0.4187, 0.1184], ["O", "8i", 0.1507, 0.0872, 0.1155], ["O", "8i", 0.2172, 0.1091, 0.5865], ["O", "8i", 0.2462, 0.3876, 0.5828]], "relaxed_in": "r²SCAN", "starting_structure": "a measured one from the Crystallography Open Database"}, "ground_state": {"method": "r²SCAN", "program": "our DFT code", "energy_above_hull_meV_per_atom": 0, "magnetic_order_without_4f_moments": "none"}, "notes_on_the_results": {"notes": ["Holes, whose edge lies at Γ: 17.9 mₑ along a, 23.2 along c and 60 along b, with a harmonic mean of 25.9. Their density-of-states mass, with all bands and valleys, is 11.1 mₑ. At the edge's own wavevector, the next band lies 0.08 eV lower. Among the states within 0.1 eV of the edge, that vertical distance falls to zero."], "on_the_method": {"known_error": "We have no test on bands as narrow as its holes', whose masses depend strongly on the functional, and whose real carriers often hop as small polarons."}}, "run_times": {"this_property": ["Our DFT code, r²SCAN single point with band energies, 6 runs (80 atoms, 12 k-points): from 25 s (bands at 20 k-points) to 6.6 min (bands at 320 k-points) on 16 vCPUs, summing to 13 min.", "BoltzTraP2, band interpolation and Boltzmann transport (80 atoms, 19 bands, 205 irreducible k-points): 7 s on 4 vCPUs (AMD EPYC).", "Together these used 3.6 vCPU-hours."]}}